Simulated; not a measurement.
{"formula": "Cs2LiMoCl6", "space_group": "R-3m", "property": "electric field gradients and quadrupole couplings", "method": {"name": "r²SCAN+U+rVV10 (U = 2.7 eV on Mo)", "program": "dft", "known_error": "In our tests on 74 crystals, none a known magnet or with a U, 83 quadrupole couplings lay typically 10% from the measured ones, but small ones can be far off, and in four salts with nearly degenerate d orbitals Fe's Mössbauer splittings were mostly 1.6 to 3 times too large."}, "notes": ["The gradients are for atoms at rest. Vzz is the tensor's principal value of largest size. A coupling is the size of eQVzz/h, for the isotope's tabulated quadrupole moment Q (Stone, IAEA, INDC(NDS)-0833, 2021). A site's number counts its element's sites in the structure's order.", "The gradients are those of the magnetic state, whose order, uneven filling of the orbitals or slight distortion can give a site a gradient or an asymmetry that the structure's symmetry forbids. Where it makes a site's atoms differ, the largest is given. An NQR line leaves out the hyperfine field of that order, which would split it.", "The remaining notes are on the crystal's structure and ground state.", "r²SCAN+U+rVV10 can choose the wrong magnetic order, or give one to a crystal that really has none."], "caution": "The crystal's structure or ground state is in some doubt; see the notes after the results.", "values": {"sites": {"Cs1": {"Vzz_1e21_V_per_m2": 1.12, "asymmetry": 0.0, "isotope": "133Cs", "quadrupole_coupling_size_MHz": 0.093, "highest_NQR_line_MHz": 0.02}, "Cs2": {"Vzz_1e21_V_per_m2": 2.0, "asymmetry": 0.0, "isotope": "133Cs", "quadrupole_coupling_size_MHz": 0.166, "highest_NQR_line_MHz": 0.036}, "Li": {"Vzz_1e21_V_per_m2": 0.02, "asymmetry": 0.0, "isotope": "7Li", "quadrupole_coupling_size_MHz": 0.02, "highest_NQR_line_MHz": 0.01}, "Mo1": {"Vzz_1e21_V_per_m2": 0.049, "asymmetry": 0.31, "isotope": "95Mo", "quadrupole_coupling_size_MHz": 0.026, "highest_NQR_line_MHz": 0.008}, "Mo2": {"Vzz_1e21_V_per_m2": -0.5, "asymmetry": 0.03, "isotope": "95Mo", "quadrupole_coupling_size_MHz": 0.264, "highest_NQR_line_MHz": 0.079}, "Cl1": {"Vzz_1e21_V_per_m2": 9.94, "asymmetry": 0.29, "Vzz_axis": "towards a neighbouring Mo", "isotope": "35Cl", "quadrupole_coupling_size_MHz": 19.6, "highest_NQR_line_MHz": 9.95}, "Cl2": {"Vzz_1e21_V_per_m2": 11.7, "asymmetry": 0.0, "Vzz_axis": "along its bonds to Li and Mo", "isotope": "35Cl", "quadrupole_coupling_size_MHz": 23.2, "highest_NQR_line_MHz": 11.6}}}, "structure": {"cell": {"a": 7.203, "c": 35.602}, "sites": [["Cs", "6c", 0, 0, 0.1258], ["Cs", "6c", 0, 0, 0.2902], ["Li", "6c", 0, 0, 0.4121], ["Mo", "3a", 0, 0, 0], ["Mo", "3b", 0, 0, 0.5], ["Cl", "18h", 0.1586, 0.8414, 0.4585], ["Cl", "18h", 0.1621, 0.8379, 0.04]], "relaxed_in": "r²SCAN+U+rVV10 (U = 2.7 eV on Mo)", "starting_structure": "a calculated one from the Alexandria database"}, "ground_state": {"method": "r²SCAN+U+rVV10", "program": "dft", "energy_above_hull_meV_per_atom": 0, "magnetic_order": "antiferromagnetic"}, "notes_on_the_results": {"notes": ["By Löwdin's projections, Cl1's p orbital along the axis of Vzz holds 1.71 electrons, and the two across it 1.88 each on average; Cl2's p orbital along the axis of Vzz holds 1.73 electrons, and the two across it 1.88 each on average. These counts move charge from anions to cations, so they compare only between sites with like neighbours, and to about 0.03 electron. In our tests an imbalance of under 0.2 electron followed the gradient poorly.", "The remaining notes are on the crystal's structure and ground state.", "The spins lie 7.2 Å or more apart and hardly couple, so they would be paramagnetic at all but the lowest temperatures.", "The gap in r²SCAN+U+rVV10 may be too narrow, but a U on Mo or W can also open a gap in a crystal that is really a metal."]}, "run_times": {"this_property": ["r²SCAN+U+rVV10 single point with electric field gradients (40 atoms, 128 k-points, spin-polarised): 2.7 min on 16 vCPUs (Intel Xeon).", "r²SCAN+U+rVV10 single point (40 atoms, 128 k-points, spin-polarised): 5.4 min on 16 vCPUs (Intel Xeon).", "Together these used 2.2 vCPU-hours."]}}